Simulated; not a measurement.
{"formula": "Ni4CuZn", "space_group": "Cmmm", "property": "plasma frequency and Fermi velocity", "method": {"name": "r²SCAN", "program": "The DFT code and BoltzTraP2 26.3.1", "known_error": "In our tests on 28 metals, its plasma frequencies missed the measured ones by 13% in the median and were mostly too high, most of all in the magnets Fe and FeSn, at 1.7 and 2.6 times the measured."}, "notes": ["BoltzTraP2 interpolated the bands from 13122 irreducible k-points. The sums over the Fermi surface are at 300 K, without spin–orbit coupling. The plasma frequency is Drude's, unscreened. All electrons are taken to have one mean free path λ, which isn't calculated. Correlations that make electrons heavier are left out.", "These are the figures of the magnetic order that is given, and can change much with that order.", "The remaining notes are on the crystal's structure and ground state.", "r²SCAN can give a metal moments that are too large, or that the real one lacks, and can choose the wrong order."], "caution": "The crystal's structure or ground state is in some doubt; see the notes after the results.", "values": {"plasma_frequency_eV": 3.89, "rms_fermi_velocity_1e5_m_per_s": 2.06, "resistivity_times_mean_free_path_1e-16_ohm_m2": 9.28, "lowest_plasma_frequency_eV": 3.3, "highest_plasma_frequency_eV": 4.18, "resistivity_times_mean_free_path_along_best_axis_1e-16_ohm_m2": 7.92, "resistivity_times_mean_free_path_along_worst_axis_1e-16_ohm_m2": 13.5}, "structure": {"cell": {"a": 3.546, "b": 10.508, "c": 3.547}, "sites": [["Ni", "4i", 0, 0.3284, 0], ["Ni", "4j", 0, 0.171, 0.5], ["Cu", "2a", 0, 0, 0], ["Zn", "2c", 0.5, 0, 0.5]], "relaxed_in": "r²SCAN", "starting_structure": "a calculated one from the Alexandria database"}, "ground_state": {"method": "r²SCAN", "program": "dft", "energy_above_hull_meV_per_atom": 35, "magnetic_order": "antiferromagnetic", "kind_of_order_is_decided_in_this_method": false}, "notes_on_the_results": {"notes": ["The plasma frequency is 4.18 eV along a, 4.12 along c and 3.30 along b, with a root mean square of 3.89. On their own k-mesh, these sums have 1.50 states per eV and atom at the Fermi level.", "The resistivity times λ is 7.92 × 10⁻¹⁶ Ω m² along a, 8.12 along c and 13.5 along b, with a harmonic mean of 9.28.", "The remaining notes are on the crystal's structure and ground state.", "The magnetic order is undecided, since the lowest states are too close to rank with confidence."]}, "run_times": {"this_property": ["r²SCAN single point with band energies, 61 runs (12 atoms, 672 k-points, spin-polarised): from 32 s (bands at 364 k-points) to 61 s (bands at 343 k-points) on 16 vCPUs (AMD EPYC), summing to 45 min.", "BoltzTraP2, band interpolation and Boltzmann transport, 4 runs (12 atoms, 22 bands): from 9 s (120 irreducible k-points) to 38 s (1,820 irreducible k-points) on 4 vCPUs (AMD EPYC), summing to 76 s.", "BoltzTraP2, band interpolation and Boltzmann transport, 2 runs (12 atoms, 22 bands): 1.7 min (4,914 irreducible k-points) and 13 min (13,122 irreducible k-points) on 32 vCPUs.", "Together these used 20 vCPU-hours."]}}